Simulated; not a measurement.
{"formula": "Ag2ZnSiTe4", "space_group": "I-4", "property": "point defect", "of": {"defect": "P on Si's site"}, "method": {"name": "HSE06 supercell at one k-point, with the atoms held where r²SCAN+rVV10 left them after a search in PBEsol, and corrected for its size", "program": "VASP 6.6.1, with our DFT code for the band gap and the permittivities, and pydefect 0.10.1 for the correction", "known_error": "Twenty donors' levels were 0.13 eV from measured ones on average, but the eight deeper than 0.1 eV were 0.3 off and the worst 1.2."}, "notes": ["Charges from +1 to −1 were calculated, in a supercell of 48 atoms whose images lie 11.6 Å apart. There, at one mean-value k-point, away from Γ, VASP relaxed eight defect structures with PBEsol, and then, with r²SCAN+rVV10, the best at each charge that the defect held. A relaxation stops, often at its first step in the second functional, once it is predicted to gain under 4 meV more in the first or 8 meV in the second, and that gain is counted. One that runs out of steps may have up to 50 meV left. The size correction (after Kumagai and Oba) uses a static permittivity of 11.1 to 11.2 by axis.", "Only the nearest neighbours are listed, so longer bonds may be left out.", "The remaining notes are on the crystal's structure and ground state.", "r²SCAN+rVV10 puts Cu's and Ag's filled d levels too high, so such a compound's gap is typically 0.6 to 1.1 eV too narrow, and can close.", "With spin–orbit coupling a gap in r²SCAN+rVV10 is usually too narrow, so it needn't be nearer the real one than the gap without."], "values": {"host_band_gap_eV": 1.56, "stable_charges": [1, 0, -1], "transition_levels": [{"charges": "+1/0", "above_valence_band_eV": 0.71, "below_conduction_band_eV": 0.85}, {"charges": "0/-1", "above_valence_band_eV": 1.12, "below_conduction_band_eV": 0.44}]}, "structure": {"cell": {"a": 6.303, "c": 11.82}, "sites": [["Ag", "2a", 0, 0, 0], ["Ag", "2c", 0, 0.5, 0.25], ["Zn", "2b", 0, 0, 0.5], ["Si", "2d", 0, 0.5, 0.75], ["Te", "8g", 0.2242, 0.2593, 0.627]], "relaxed_in": "r²SCAN+rVV10", "starting_structure": "a calculated one, made by putting other elements into a structure from the Materials Project or the Crystallography Open Database and relaxing it with the learned potential PET-OMat"}, "ground_state": {"method": "r²SCAN+rVV10", "program": "our DFT code", "energy_above_hull_meV_per_atom": 0, "magnetic_order": "none"}, "notes_on_the_results": {"notes": ["VASP then ran HSE06 on three of the defect's structures and on the perfect cell, with the atoms held. Those are the states that were stable in r²SCAN or might become so, and the hybrid hasn't tested any other charge. The valence-band top is the perfect cell's highest level, moved by r²SCAN's step from its k-point to the true top, and the gap of 1.6 eV is HSE06's by our DFT code. These values leave out spin–orbit coupling, which narrows the ground state's gap by 0.18 eV.", "As the Fermi level rises through the gap, the defect's charge goes from +1 to 0, then −1. (+1/0) lies 0.71 eV above the valence-band top and 0.85 eV below the conduction-band bottom. (0/−1) lies 1.12 eV above the valence-band top and 0.44 eV below the conduction-band bottom.", "Counting from the valence-band top, the study from r²SCAN+rVV10's energies, in the same gap, has (+1/0) at 0.59 eV; (0/−1) at 1.02 eV.", "At a charge of +1, it has 4 Te at 2.51 to 2.54 Å, where Si had 4 Te at 2.53 Å. At a charge of 0, with one unpaired electron and 78% of the atoms' spin on four Te and one P, it has 4 Te at 2.60 Å, where Si had 4 Te at 2.53 Å. At a charge of −1, it has 4 Te at 2.66 Å, where Si had 4 Te at 2.53 Å."]}, "run_times": {"this_property": ["Our DFT code, r²SCAN single point, 2 runs (8 atoms): 7 s (36 k-points) and 16 s (200 k-points) on 4 vCPUs (Intel Xeon).", "Our DFT code, r²SCAN single point with band energies, 3 runs (8 atoms): from 10 s (75 k-points, bands at 4 k-points) to 23 s (36 k-points, bands at 62 k-points) on 4 vCPUs (Intel Xeon), summing to 44 s.", "Our DFT code, HSE06 single point with band energies (8 atoms, 75 k-points, bands at 4 k-points): 75 s on 16 vCPUs (Intel Xeon).", "Our DFT code, r²SCAN DFPT Γ-point phonons, permittivity and Born charges with their ground state (8 atoms, 5×5×5 k-mesh, 6×6×6 k-mesh for the field's response in a reduced basis): 12 min on 16 vCPUs (Intel Xeon).", "pydefect, finite-size charge corrections, 10 runs: 2 s each on 4 vCPUs (Intel Xeon), summing to 20 s.", "Its runs, timed or not, include those on the perfect crystal, and the semilocal search for the defect's structures."]}}